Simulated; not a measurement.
{"formula": "AgIn(SeO4)2", "space_group": "R-3", "property": "elastic stiffness", "method": {"name": "r²SCAN, from the stresses under strains of about 1% with the atoms relaxed, at 0 K", "program": "dft", "known_error": "In our tests of r²SCAN on semiconductors and insulators without moments, the bulk modulus was typically 6% from the measured one (167 crystals), and the shear modulus 4%, mostly too high (57)."}, "notes": ["The constants are the independent ones, in Voigt's notation, with x along a and y in the plane of a and b.", "The first three moduli are a polycrystal's, as Hill's means of Reuss's and Voigt's bounds, and they give the sound speeds and the Debye temperature. The hydrostatic bulk modulus is a single crystal's, in the limit of zero pressure. The minimum conductivity is Cahill's estimate of what vibrations alone would carry in the same solid fully disordered, at high temperature, and isn't the crystal's.", "An elastically stable crystal can still have unstable vibrations.", "The remaining notes are on the crystal's structure and ground state.", "r²SCAN puts Cu's and Ag's filled d levels too high, so such a compound's gap is typically 0.8 to 1.5 eV too narrow, and can close."], "values": {"bulk_modulus_GPa": 43.0, "shear_modulus_GPa": 21.1, "young_modulus_GPa": 54.4, "poisson_ratio": 0.29, "elastically_stable": true, "elastic_constants_GPa": {"C11": 85.4, "C12": 44.5, "C13": 27.1, "C33": 46.5, "C44": 24.8, "C14": 4.5, "C15": -0.4}, "density_g_per_cm3": 5.29, "hydrostatic_bulk_modulus_GPa": 40.0, "bulk_modulus_bounds_GPa": [40.0, 46.1], "shear_modulus_bounds_GPa": [20.3, 21.9], "universal_anisotropy_index": 0.56, "bulk_over_shear_modulus": 2.04, "young_moduli_along_x_y_z_GPa": [56.1, 56.1, 35.2], "linear_compressibilities_along_x_y_z_per_TPa": [4.24, 4.24, 16.6], "longitudinal_sound_speed_km_per_s": 3.67, "transverse_sound_speed_km_per_s": 2.0, "mean_sound_speed_km_per_s": 2.23, "debye_temperature_K": 280, "minimum_lattice_thermal_conductivity_W_per_m_K": 0.76}, "structure": {"cell": {"a": 5.011, "c": 22.029}, "sites": [["Ag", "3a", 0, 0, 0], ["In", "3b", 0, 0, 0.5], ["Se", "6c", 0, 0, 0.2508], ["O", "6c", 0, 0, 0.3241], ["O", "18f", -0.001, 0.3107, 0.225]], "relaxed_in": "r²SCAN", "starting_structure": "a calculated one from the Alexandria database"}, "ground_state": {"method": "r²SCAN", "program": "dft", "energy_above_hull_meV_per_atom": 27, "magnetic_order": "none"}, "run_times": {"this_property": ["r²SCAN relaxation in a fixed cell for the elastic constants, 5 runs (12 atoms, 108 k-points): from 7 s (1 step) to 15 s (6 steps) on 16 vCPUs (AMD EPYC), summing to 56 s."]}}